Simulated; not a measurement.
{"formula": "Au3In", "space_group": "Pmmn", "property": "Raman spectrum", "method": {"name": "harmonic modes at Γ, from force constants by perturbation theory in r²SCAN", "program": "The DFT code, with our own scripts for the modes and their symmetries", "known_error": "In our tests on 8 metals, half of 23 measured Raman lines were met within 2.1%, but three were 13 to 15% off."}, "notes": ["The lines' areas aren't calculated.", "The k-points can move a metal's low modes far: in our tests a denser mesh raised one by half in one metal, and made a large imaginary one real in another.", "The values leave out spin–orbit coupling."], "caution": "Some of these results are doubtful; see the notes after them.", "structure": {"origin_choice": 2, "cell": {"a": 4.745, "b": 6.01, "c": 5.157}, "sites": [["Au", "2a", 0.25, 0.25, 0.1612], ["Au", "4e", 0.25, 0.0016, 0.6651], ["In", "2b", 0.25, 0.75, 0.1707]], "relaxed_in": "r²SCAN", "starting_structure": "a measured one from the Crystallography Open Database"}, "values": {"lines_allowed_by_symmetry": 12, "strongest_line_cm-1": null, "strongest_line_percent_of_area": null, "strongest_line_efficiency_1e-9_per_cm_per_sr": null, "total_efficiency_1e-9_per_cm_per_sr": null, "lines": [{"frequency_cm-1": 44, "symmetry": "B3g", "kinetic_energy_and_motion": "Au 100%"}, {"frequency_cm-1": 49, "symmetry": "Ag", "kinetic_energy_and_motion": "Au 100%"}, {"frequency_cm-1": 54, "symmetry": "B3g", "kinetic_energy_and_motion": "Au 81%, In 19%"}, {"frequency_cm-1": 55, "symmetry": "B2g", "kinetic_energy_and_motion": "Au 97%"}, {"frequency_cm-1": 66, "symmetry": "Ag", "kinetic_energy_and_motion": "Au 54%, In 46%"}, {"frequency_cm-1": 75, "symmetry": "B3g", "kinetic_energy_and_motion": "Au 96%"}, {"frequency_cm-1": 75, "symmetry": "B2g", "kinetic_energy_and_motion": "Au 52%, In 48%"}, {"frequency_cm-1": 90, "symmetry": "Ag", "kinetic_energy_and_motion": "Au 91%"}, {"frequency_cm-1": 94, "symmetry": "B1g", "kinetic_energy_and_motion": "Au 100%"}, {"frequency_cm-1": 124, "symmetry": "B3g", "kinetic_energy_and_motion": "In 76%, Au 24%"}, {"frequency_cm-1": 128, "symmetry": "Ag", "kinetic_energy_and_motion": "Au 56%, In 44%"}, {"frequency_cm-1": 149, "symmetry": "B2g", "kinetic_energy_and_motion": "Au 51%, In 49%"}], "optical_modes_by_where_symmetry_allows_them": {"Raman": "4Ag + B1g + 3B2g + 4B3g", "infrared": "3B1u + 3B2u + 2B3u", "neither Raman nor infrared": "Au"}}, "ground_state": {"method": "r²SCAN", "program": "dft", "energy_above_hull_meV_per_atom": 1, "magnetic_order": "none"}, "notes_on_the_results": {"notes": ["In r²SCAN the crystal has no gap, so any laser would be in resonance.", "A separate calculation of its harmonic spectrum, by frozen waves, found no imaginary mode at its own wavevectors.", "The remaining notes are on the crystal's structure and ground state.", "Learned potentials relaxed some other structures of this formula and put them higher, and DFT didn't calculate them, so one may still be lower."]}, "run_times": {"this_property": ["r²SCAN DFPT Γ-point phonons with their ground state (8 atoms, 588 k-points): 6.8 min on 16 vCPUs (AMD EPYC)."]}}